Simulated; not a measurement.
{"material": "amorphous W₇₃Ni₂₇", "nominal_atomic_percent": {"Ni": 27.0, "W": 73.0}, "how_its_cells_were_made": "The learned potential PET-MAD-S 1.6 cooled 6 melts of about 100 atoms (starting temperature 2600 to 2800 K) at 20 to 22 K/ps, with its pressure corrected to DFT's, to 45% of their starting temperature, and then to 300 K in a few ps. VASP, in r²SCAN at one k-point, without spin, then relaxed each glass's atoms and volume at 0 K. So fast a quench leaves more disorder than a real glass has, and the composition may really crystallise or unmix.", "cell": "Number 3 of 5. One cell's values scatter about the glass's.", "atoms_in_the_cell": {"Ni": 27, "W": 73}, "structure": {"method": "A learned potential's quench, relaxed in r²SCAN by VASP.", "cubic_cell_side_angstrom": 11.38, "positions_angstrom": {"Ni": [[1.56, 3.44, 0.1], [7.7, 6.66, 2.49], [10.18, 2.83, 3.21], [7.55, 4.18, 5.36], [11.27, 2.09, 1.18], [10.74, 10.08, 3.25], [9.19, 5.14, 3.71], [11.28, 7.64, 6.77], [6.91, 8.66, 3.48], [4.8, 6.19, 4.8], [5.89, 0.44, 10.3], [5.83, 5.05, 9.28], [4.82, 3.88, 1.62], [10.17, 1.09, 7.54], [1.8, 9.65, 10.39], [8.88, 8.83, 10.39], [10.4, 4.11, 10.93], [2.57, 5.38, 4.98], [9.22, 1.91, 11.28], [9.95, 11.35, 9.75], [7.69, 5.41, 7.74], [7.52, 3.05, 7.41], [6.79, 2.26, 0.29], [8.39, 10.47, 8.27], [6.58, 4.62, 3.27], [5.02, 8.44, 5.02], [4.52, 9.69, 7.02]], "W": [[3.13, 3.55, 6.77], [7.05, 9.4, 6.21], [5.41, 1.93, 2.85], [6.33, 9.31, 9.23], [3.74, 11.15, 9.26], [5.68, 7.24, 7.6], [6.78, 8.32, 0.72], [8.33, 10.53, 4.11], [8.53, 3.8, 1.58], [0.05, 7.33, 2.24], [0.83, 5.88, 11.3], [7.99, 1.48, 9.2], [5.59, 11.11, 4.69], [1.09, 3.34, 4.41], [7.91, 10.94, 11.2], [8.06, 0.76, 6.24], [1.32, 7.28, 9.03], [1.85, 9.48, 7.39], [6.02, 0.31, 7.69], [0.77, 5.22, 6.81], [0.76, 8.83, 4.75], [3.1, 1.52, 4.62], [9.2, 0.71, 2.09], [2.55, 2.58, 2.17], [4.9, 6.41, 2.21], [3.64, 8.44, 9.09], [4.23, 3.95, 4.09], [2.37, 5.21, 2.28], [9.0, 9.03, 1.78], [7.77, 2.1, 3.83], [5.27, 2.67, 8.84], [6.58, 5.24, 0.54], [2.76, 7.59, 0.54], [4.64, 9.06, 2.52], [7.24, 6.68, 5.13], [3.64, 0.06, 2.37], [10.85, 10.78, 0.5], [9.96, 3.65, 8.27], [0.98, 0.11, 5.75], [1.1, 4.36, 9.13], [0.89, 0.61, 2.94], [7.53, 6.8, 9.8], [9.56, 5.82, 6.26], [2.98, 7.32, 6.42], [0.28, 6.07, 4.44], [10.83, 9.21, 8.83], [3.75, 4.63, 11.0], [10.1, 9.99, 6.32], [5.01, 7.03, 10.68], [11.24, 8.29, 11.31], [10.17, 6.28, 9.12], [11.33, 1.99, 9.97], [1.7, 9.64, 1.83], [5.49, 4.71, 6.74], [0.99, 0.1, 8.66], [2.72, 7.49, 3.53], [9.46, 7.97, 4.56], [1.89, 0.63, 0.11], [0.87, 2.38, 7.07], [11.22, 4.55, 1.98], [2.71, 2.28, 9.29], [4.28, 10.0, 0.11], [3.41, 0.67, 6.93], [9.91, 3.39, 5.62], [5.58, 2.25, 5.78], [6.57, 11.08, 2.07], [8.65, 7.95, 7.63], [8.05, 4.08, 10.05], [4.26, 1.78, 0.14], [10.21, 0.98, 4.78], [9.26, 6.37, 0.5], [3.45, 5.61, 8.58], [3.1, 10.01, 4.73]]}}, "density": {"method": "The volume that VASP's r²SCAN gave after the learned potential's quench.", "known_error": "Against 31 measured amorphous metals it was 3% high on average, and its root-mean-square error in a change was 9%.", "g_per_cm3": 16.9}, "resistivity": {"method": "Calculated by the Kubo–Greenwood formula, in r²SCAN without spin, by our plane-wave PAW DFT code, at 500 eV on a shifted 3×3×3 mesh. The formula's delta function is broadened to a half-width of 0.1 eV at 1/e of its height. The conductivity is averaged over the axes. The structure is VASP's relaxed one, with no thermal motion, so the temperature enters only by the Fermi function. Spin–orbit coupling, localisation beyond the cell, and a real sample's impurities, voids and surfaces are left out.", "known_error": "It narrowly missed our bar on 93 measured amorphous metals with under 40% of Mn, Fe and Co. It was about 10% low on average, and the root-mean-square error of the logarithm was 26% (32% among films), against 53% for one constant. By a split made afterwards, the 71 that are based on transition metals give 21% against 28%, with 83% of clearly different pairs in the right order, where our bar is 85%. All ten that measure over 300 µΩ cm came out at 0.4 to 0.7 of that. Only one of the 93 held nitrogen, and none was a boride or phosphide of an early transition metal.", "cautions": ["Some of these results are doubtful; see the notes after them."], "at_300_k_microohm_cm": 135.0, "at_other_broadenings_microohm_cm": {"0.05 eV": 139.0, "0.2 eV": 131.0, "0.4 eV": 129.0}, "notes_on_the_results": {"cautions": ["In this cell, Bragg reflections are stronger than in most of our glasses, and such partial order can lower the resistivity.", "Among the checked alloys that were calculated at 100 to 200 µΩ cm, one constant did as well as this method (22%), so a small difference from another such alloy may not be real."]}}, "density_of_states": {"method": "Our sums over the same levels, in r²SCAN without spin, by our plane-wave PAW DFT code, each broadened by exp(−x²/s²) with s = 0.15 eV, and counting both spins.", "known_error": "It wasn't checked against measurements. A measured Sommerfeld coefficient is larger than the bare one, by the electrons' coupling to vibrations and spins.", "at_the_fermi_level_per_ev_and_atom": 0.77}, "run_times": ["r²SCAN ground state and Kubo–Greenwood sums in our DFT code (100 atoms): 282 s on 16 vCPUs (AMD EPYC)."]}